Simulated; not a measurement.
{"formula": "KMgF3", "space_group": "Pm-3m", "property": "the optical frequencies, with the atoms that move in each", "method": {"name": "lattice dynamics at Γ, starting from the crystal as relaxed in BLYP", "program": "our DFT code", "run_in": "BLYP", "as_run": ["Our DFT code calculated the vibrations at Γ by perturbation theory in BLYP, for the relaxed crystal."], "in_general": "The harmonic frequencies at the zone centre of the primitive cell are calculated in the ground state's own method and magnetic order, for a metal or an insulator. They leave out the longitudinal shift, anharmonicity and the rest of the zone, so they can't show that a crystal is stable. Against 15 or more crystals' measurements, r²SCAN's and HSE06's highest frequency was typically 2 or 3% off, more if soft. Our DFT code gives the force constants, or VASP the forces on displaced atoms, from which our own scripts take them. The scripts impose the crystal's symmetry and the acoustic sum rule, and find the modes."}, "notes": ["Our DFT code calculated the vibrations at Γ by perturbation theory in BLYP, for the relaxed crystal."], "values": {"lowest_optical_vibration_at_Γ_in_cm⁻¹": 137, "highest_vibration_at_Γ_without_the_longitudinal_shift_in_cm⁻¹": 406}, "structure": {"cell": {"a": 4.075}, "sites": [["K", "1a", 0, 0, 0], ["Mg", "1b", 0.5, 0.5, 0.5], ["F", "3c", 0, 0.5, 0.5]], "relaxed_in": "BLYP", "starting_structure": "a measured one from the Crystallography Open Database"}, "notes_on_the_results": {"notes": ["Optical vibrations at Γ in cm⁻¹, each with the element that has the largest share of its kinetic energy: 137 (×3, 66% K), 179 (×3, 100% F), 281 (×3, 51% Mg), 406 (×3, 76% F). In a polar crystal these are the transverse frequencies.", "Each element's frequency in cm⁻¹, if one of its atoms moved in every primitive cell, all in step, with the other atoms held, as a root mean square over sites and directions: K 115, Mg 284 and F 259. The root mean square of all the frequencies at Γ, with the three acoustic ones as zero, is 243 cm⁻¹."]}, "run_times": {"this_calculation": ["Our DFT code, BLYP DFPT Γ-point phonons with their ground state (5 atoms, 128 k-points): 5 s on 4 vCPUs (AMD EPYC)."]}}